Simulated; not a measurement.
{"series": "Reduction of M(VI) with 3 × fluoride, at a net charge of −2, to M(V), with no proton", "what_changes": "the element M", "about": "These values are gathered from the members' own records, and the series may have further members that aren't given here. A pair of members is compared in the methods that have both. The methods disagree on it if two put it in opposite orders, each by more than any stated margin, and it's otherwise too close to tell if one is within that margin. Signs are counted likewise. A percentage is null where the mean size is within the margin. Agreement between methods doesn't show that they're right.", "quantities": [{"quantity": "standard potential against the hydrogen electrode, in V, with 12 outer waters", "methods_and_checks": ["Single points in def2-TZVPD and SMD water, with any CCSD(T) in a local approximation (DLPNO) and near its basis limit, on B3LYP-D4's structures and vibrations of the lowest forms that a learned potential proposed, at 25 °C. Any CCSD(T) has ωB97M-V's outer waters. All methods share their arrangements, which scatter by about 6 kJ/mol a solute, so small differences between members may be chance. Against 76 potentials that were measured, or follow from measured constants, ωB97M-V's values with 12 outer waters were 0.20 V off on average (34% of their mean size), with a mean error of +0.12. The other methods' average misses were: PBE0-D3(BJ) 0.19, r²SCAN-D4 0.31, CCSD(T) 0.08 (on 12). Between like-charged cases that differ only in the ion or the ligand, the 104 changes were off by 35% of their measured mean size, and 96% of the 83 of 0.2 V or more had the right sign. Within one oxidation state, the 46 changes were off by 14% of their measured mean size, and 100% of the 35 of 0.2 V or more had the right sign. The check of ωB97M-V, whose marks were 0.3 V, 50% and 85%, was passed."], "members": [{"member": "Mo", "note": "[MoO₂F₃(OH)]²⁻ + e⁻ ⇌ [MoO₂F₃(OH)]³⁻.", "ωB97M-V": -0.47, "PBE0-D3(BJ)": -0.53, "r²SCAN-D4": -0.8}, {"member": "W", "note": "[WO₂F₃(OH)]²⁻ + e⁻ ⇌ [WO₂F₃(OH)]³⁻. Its record lists a doubt.", "ωB97M-V": -1.24, "PBE0-D3(BJ)": -1.35, "r²SCAN-D4": -1.51}], "agreement": {"margin": 0.05, "all methods": {"on_each_member's_sign": {"agree": 2, "disagree": 0}, "on_each_pair's_order": {"agree": 1, "disagree": 0}}, "PBE0-D3(BJ) against ωB97M-V": {"on_each_member's_sign": {"agree": 2, "disagree": 0}, "on_each_pair's_order": {"agree": 1, "disagree": 0}, "mean_difference": -0.085, "mean_absolute_difference_as_percent_of_the_mean_size": 9.9, "mean_absolute_difference_in_changes_between_members_as_percent_of_their_mean_size": 6.5}, "r²SCAN-D4 against ωB97M-V": {"on_each_member's_sign": {"agree": 2, "disagree": 0}, "on_each_pair's_order": {"agree": 1, "disagree": 0}, "mean_difference": -0.3, "mean_absolute_difference_as_percent_of_the_mean_size": 35.1, "mean_absolute_difference_in_changes_between_members_as_percent_of_their_mean_size": 7.8}}}, {"quantity": "standard potential against the hydrogen electrode, in V, with no outer waters", "methods_and_checks": ["Single points in def2-TZVPD and SMD water, with any CCSD(T) in a local approximation (DLPNO) and near its basis limit, on B3LYP-D4's structures and vibrations of the lowest forms that a learned potential proposed, at 25 °C. Each species' form was chosen by ωB97M-V, allowing for outer waters, and so needn't be its lowest without them, or in another method. Against 76 potentials that were measured, or follow from measured constants, ωB97M-V's values with no outer waters were 0.47 V off on average (83% of their mean size), with a mean error of +0.43. The other methods' average misses were: PBE0-D3(BJ) 0.36, r²SCAN-D4 0.27, LC-ωPBE-D3(BJ) 0.44, CCSD(T) 0.29 (on 12). Between like-charged cases that differ only in the ion or the ligand, the 104 changes were off by 29% of their measured mean size, and 99% of the 83 of 0.2 V or more had the right sign. Within one oxidation state, the 46 changes were off by 18% of their measured mean size, and 100% of the 35 of 0.2 V or more had the right sign. The check of ωB97M-V, whose marks were 0.3 V, 50% and 85%, was missed."], "members": [{"member": "Mo", "note": "[MoO₂F₃(OH)]²⁻ + e⁻ ⇌ [MoO₂F₃(OH)]³⁻.", "ωB97M-V": -1.08, "PBE0-D3(BJ)": -1.39, "r²SCAN-D4": -1.68, "LC-ωPBE-D3(BJ)": -1.2}, {"member": "W", "note": "[WO₂F₃(OH)]²⁻ + e⁻ ⇌ [WO₂F₃(OH)]³⁻. Its record lists a doubt.", "ωB97M-V": -1.96, "PBE0-D3(BJ)": -2.23, "r²SCAN-D4": -2.44, "LC-ωPBE-D3(BJ)": -2.09}], "agreement": {"margin": 0.05, "all methods": {"on_each_member's_sign": {"agree": 2, "disagree": 0}, "on_each_pair's_order": {"agree": 1, "disagree": 0}}, "PBE0-D3(BJ) against ωB97M-V": {"on_each_member's_sign": {"agree": 2, "disagree": 0}, "on_each_pair's_order": {"agree": 1, "disagree": 0}, "mean_difference": -0.29, "mean_absolute_difference_as_percent_of_the_mean_size": 19.1, "mean_absolute_difference_in_changes_between_members_as_percent_of_their_mean_size": 4.5}, "r²SCAN-D4 against ωB97M-V": {"on_each_member's_sign": {"agree": 2, "disagree": 0}, "on_each_pair's_order": {"agree": 1, "disagree": 0}, "mean_difference": -0.54, "mean_absolute_difference_as_percent_of_the_mean_size": 35.5, "mean_absolute_difference_in_changes_between_members_as_percent_of_their_mean_size": 13.6}, "LC-ωPBE-D3(BJ) against ωB97M-V": {"on_each_member's_sign": {"agree": 2, "disagree": 0}, "on_each_pair's_order": {"agree": 1, "disagree": 0}, "mean_difference": -0.125, "mean_absolute_difference_as_percent_of_the_mean_size": 8.2, "mean_absolute_difference_in_changes_between_members_as_percent_of_their_mean_size": 1.1}}}]}